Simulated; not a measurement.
{"formula": "Y5Ru2", "space_group": "C2/c", "property": "phonon-limited electrical resistivity", "method": {"name": "Harmonic phonons and their coupling to the electrons by linear response in r²SCAN, without spin–orbit coupling, and then the Boltzmann equation, whose result our own script scales to the converged plasma energy", "program": "dft", "known_error": "In our tests it gave 0.35 to 1.6 times the measured resistivities of 37 compounds, and typically 0.85 times."}, "notes": ["The mesh of phonons stands for a supercell 12 Å wide. The electrons' smearing of 0.4 eV, with which the phonons were calculated, can hide a weak charge-density wave. For the sums over the Fermi surface, the phonons and their coupling were interpolated onto a much denser mesh.", "The resistivity that is given without an axis is the inverse of the conductivity's mean over directions, the mean free path is a mean too, and the plasma energy a root mean square.", "The mean free path isn't scaled to the converged plasma energy, and its convergence with the mesh for the Fermi surface wasn't checked. With an eighth of the points on the mesh for the Fermi surface, the resistivity comes out within 1%, and the wire's differs by under 1%. The full mesh's density of states is within 3% of the converged one. The phonons' own mesh wasn't refined. At q = (0.5, 0.5, 0), q = (0.5, 0.5, −0.5), q = (1, 0, 0) and q = (1, 0, −0.5) in the reciprocal axes of the cell that is given, where a distortion would double the primitive cell, the phonons are merely interpolated, so an instability there could be missed.", "In our tests on 20 superconductors, λ in r²SCAN was typically 1.5 times the value inferred from experiment."], "caution": "Some of these results are doubtful; see the notes after them.", "values": {"resistivity_300K_microohm_cm": 170, "principal_resistivity_300K_microohm_cm": [140, 170, 230], "directions_of_principal_resistivity": ["along b", "at 14° to c", "at 22° to a"], "resistivity_rise_300K_percent_per_K": 0.35, "resistivity_77K_microohm_cm": 34, "resistivity_of_8nm_wire_along_best_of_three_axes_300K_microohm_cm": 170, "current_weighted_mean_free_path_300K_nm": 2.1, "drude_lifetime_300K_fs": 8.4, "electronic_thermal_conductivity_by_wiedemann_franz_300K_W_per_m_K": 4.2, "plasma_energy_eV": 1.8, "principal_plasma_energy_eV": [1.6, 1.9, 2.0], "directions_of_principal_plasma_energy": ["at 19° to a", "at 12° to c", "along b"], "root_mean_square_fermi_speed_1e6_m_per_s": 0.21, "states_of_both_spins_at_fermi_level_per_eV_per_atom": 0.75, "electron_phonon_coupling_lambda": 0.5, "transport_electron_phonon_coupling": 0.49, "phonon_energy_below_which_half_of_the_transport_coupling_lies_meV": 11, "phonon_energy_below_which_half_of_the_resistivity_at_77K_lies_meV": 10}, "structure": {"cell": {"a": 15.847, "b": 6.387, "c": 7.271, "beta": 97.19}, "sites": [["Y", "4e", 0, 0.0766, 0.25], ["Y", "8f", 0.0935, 0.3905, 0.9114], ["Y", "8f", 0.2156, 0.0759, 0.3154], ["Ru", "8f", 0.1113, 0.2164, 0.5767]], "relaxed_in": "r²SCAN", "starting_structure": "a calculated one from the Materials Project"}, "ground_state": {"method": "r²SCAN", "program": "dft", "energy_above_hull_meV_per_atom": 0, "magnetic_order": "none"}, "notes_on_the_results": {"notes": ["In μΩ cm, the resistivity is 1207 times the transport coupling, λ_tr, over the square of the plasma energy in eV, times 0.98 for how fully 300 K excites the phonons, and times 1.00 for the rest: the current favours the states that scatter least, and the bands change within kT of the Fermi level. The rise with temperature and the value at 77 K are by Ziman's formula, which at 77 K lay 10 to 80% above the full Boltzmann equation in our tests.", "The mean free path is so short that a real crystal's resistivity would begin to saturate, below the value given. The wire is a square one along b, the best of three directions at right angles, whose walls scatter every electron diffusely. Wires in other directions may differ: in our two tests on cubic metals, they gave up to 7% more in NiAl, and about twice as much in ReO₃."]}, "run_times": {"this_property": ["r²SCAN single point (14 atoms, 30 k-points): 12 s on 4 vCPUs (Intel Xeon).", "r²SCAN single point (14 atoms, 240 k-points): 28 s on 16 vCPUs (Intel Xeon).", "r²SCAN relaxation (14 atoms, 100 k-points, 2 steps): 8 s on 16 vCPUs (AMD EPYC).", "r²SCAN DFPT electron–phonon coupling with its ground state, Boltzmann resistivity and Eliashberg equations (14 atoms, 162 k-points, 6-point q-mesh, 3,072-point fine k- and q-mesh): 62 min on 60 vCPUs (Intel Xeon).", "Together these used 62 vCPU-hours."]}}